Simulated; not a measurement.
{"formula": "Co2NbSn", "space_group": "Fm-3m", "property": "magnetic ground state among collinear orders", "method": {"name": "r²SCAN", "program": "dft", "known_error": "On metals of V to Ni other than oxides and halides in our tests, it told rightly whether a magnet has a net moment or is an antiferromagnet in 82 of 96, made strong magnets' net moments 14% too large on average, and gave moments to 13 of 22 that have no magnetic order. Its competing phases and elements may have used any of our builds. Put on one zero, their energies agreed within 0.13 meV per atom in nine of ten, but about one magnetic run in fifty ended in another state."}, "notes": ["The moments are spins alone, and a site's is that within a sphere whose radius is about 0.4 of its atom's shortest bond.", "The values with spin–orbit coupling rest on a further run, with no atom moved and the spins started along c. All the others leave it out.", "The polarisation is averaged over about 0.1 eV.", "Moments that are too large can reverse the polarisation's sign, as they do in iron.", "r²SCAN puts the magnetic metals Cr, Fe and Co too low in energy beside many of their compounds, so one that has been made can seem unstable, most of all where that element is among its competing phases.", "In our tests r²SCAN made most magnetic metals' net moments too large, a few by over half. A weak moment can be several times too large, and even a large one may not be real."], "caution": "Some of these results are doubtful; see the notes after them.", "structure": {"cell": {"a": 6.161}, "sites": [["Co", "8c", 0.25, 0.25, 0.25], ["Nb", "4a", 0, 0, 0], ["Sn", "4b", 0.5, 0.5, 0.5]], "relaxed_in": "r²SCAN", "starting_structure": "a measured one from the Crystallography Open Database"}, "values": {"magnetic_order": "ferromagnetic", "kind_of_order_is_decided_in_this_method": true, "net_moment_μB_per_formula_unit": 2.99, "magnetisation_T": 0.6, "site_moments_μB": {"Co": 1.45, "Nb": 0.2}, "spin_polarisation_at_fermi_level_percent": 93, "with_spin_orbit": {"sizes_of_spin_moments_μB": {"Co": 1.44, "Nb": 0.2}, "net_spin_moment_μB_per_formula_unit": 2.99}, "without_it_on_the_same_k_points": {"sizes_of_spin_moments_μB": {"Co": 1.45, "Nb": 0.2}, "net_spin_moment_μB_per_formula_unit": 2.99}, "list_of_orders": [{"order": "parallel spins", "energy_meV_per_magnetic_atom": 0}, {"order": "spins opposed in 1/6 of the Co–Co pairs at 3.08 Å", "energy_meV_per_magnetic_atom": 46}, {"order": "spins opposed in half of the Co–Co pairs at 3.08 Å", "energy_meV_per_magnetic_atom": 100}, {"order": "spins opposed in 1/3 of the Co–Co pairs at 3.08 Å", "energy_meV_per_magnetic_atom": 116}, {"order": "spins opposed in all of the Co–Co pairs at 3.08 Å", "energy_meV_per_magnetic_atom": 243}]}, "measured": ["Measured: saturation moment per atom 0.13 μB (L2_1).", "Measured: saturation moment per atom 0.172 μB."], "ground_state": {"method": "r²SCAN", "program": "dft", "energy_above_hull_meV_per_atom": 95}, "notes_on_the_results": {"notes": ["By their coarse meshes of k-points, the list's energies can be several meV off.", "This is the lowest state found from eight collinear starts. The list's distances and energies, per Co, are from rougher runs with fewer k-points, on the structure relaxed from parallel spins. With the two compared states relaxed and with the full k-points, the best other state of short period (spins opposed in 1/3 of the pairs at 3.08 Å) lies 85 meV per Co higher. An order that turns over less often, as with two layers up and two down, or unevenly, as with one spin in four, lies closer to parallel spins, at +43 meV per Co with the full k-points, but isn't counted as the best other state. The list leaves out further states, from +116 up.", "The best other state, which lay at +116 meV per Co in the rougher runs, has relaxed into a structure that differs from the ground state's by a strain of up to 5.5%. A start with parallel spins that is relaxed from there reaches no clearly lower form.", "It isn't a half-metal: the minority spin has a gap of 1.02 eV, but the Fermi level lies 0.10 eV above it."]}}